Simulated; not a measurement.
{"formula": "Sc6Hf2Zr", "space_group": "P-6m2", "property": "plasma frequency and Fermi velocity", "method": {"name": "r²SCAN", "program": "The DFT code and BoltzTraP2 26.3.1", "known_error": "In our tests on 28 metals, its plasma frequencies missed the measured ones by 13% in the median and were mostly too high, most of all in the magnets Fe and FeSn, at 1.7 and 2.6 times the measured."}, "notes": ["BoltzTraP2 interpolated the bands from 240 irreducible k-points. The sums over the Fermi surface are at 300 K, without spin–orbit coupling. The plasma frequency is Drude's, unscreened. All electrons are taken to have one mean free path λ, which isn't calculated. Correlations that make electrons heavier are left out.", "These are the figures of the magnetic order that is given, and can change much with that order."], "caution": "The crystal's structure or ground state is in some doubt; see the notes after the results.", "values": {"plasma_frequency_eV": 2.53, "rms_fermi_velocity_1e5_m_per_s": 2.51, "resistivity_times_mean_free_path_1e-16_ohm_m2": 20.2, "lowest_plasma_frequency_eV": 0.7, "highest_plasma_frequency_eV": 3.06, "resistivity_times_mean_free_path_along_best_axis_1e-16_ohm_m2": 13.9, "resistivity_times_mean_free_path_along_worst_axis_1e-16_ohm_m2": 204, "spin_polarisation_of_current_percent": 10}, "structure": {"cell": {"a": 3.256, "c": 23.701}, "sites": [["Sc", "2g", 0, 0, 0.2238], ["Sc", "2g", 0, 0, 0.4352], ["Sc", "2h", "1/3", "2/3", 0.1087], ["Hf", "2h", "1/3", "2/3", 0.3308], ["Zr", "1a", 0, 0, 0]], "relaxed_in": "r²SCAN", "starting_structure": "a calculated one from the Alexandria database"}, "ground_state": {"method": "r²SCAN", "program": "dft", "energy_above_hull_meV_per_atom": 46, "magnetic_order": "ferromagnetic", "kind_of_order_is_decided_in_this_method": false}, "notes_on_the_results": {"notes": ["The plasma frequency is 3.06 eV in the ab plane and 0.70 along c, with a root mean square of 2.53.", "The resistivity times λ is 13.9 × 10⁻¹⁶ Ω m² in the ab plane and 204 along c, with a harmonic mean of 20.2.", "The mean plasma frequency is 1.88 eV for the majority spin and 1.70 eV for the minority spin, which add in squares. In these sums the two spins have 0.43 and 0.51 states per eV and atom, with root-mean-square velocities of 2.76 and 2.28 × 10⁵ m/s. With one relaxation time, the current's spin polarisation is 10%, in favour of the majority spin.", "The remaining notes are on the crystal's structure and ground state.", "The magnetic order is undecided, since the lowest states are too close to rank with confidence. DFT often gives a metal weak moments that the real one lacks, so this one's may not be real."]}, "run_times": {"this_property": ["r²SCAN single point with band energies, 5 runs (9 atoms, 900 k-points, spin-polarised): from 41 s (bands at 48 k-points) to 82 s (bands at 320 k-points) on 16 vCPUs (AMD EPYC), summing to 5.0 min.", "BoltzTraP2, band interpolation and Boltzmann transport, 3 runs (9 atoms, 24 bands): from 8 s (48 irreducible k-points) to 8 s (240 irreducible k-points) on 4 vCPUs (AMD EPYC), summing to 24 s.", "Together these used 81 vCPU-minutes."]}}